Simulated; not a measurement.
{"formula": "Sc2Pd2In", "space_group": "P4/mbm", "property": "surface energy and work function", "of": {"face": "(1 1 0)", "termination": "half a plane of In, with Sc at 0.85 Å beneath it as cut"}, "method": {"name": "r²SCAN on a slab", "program": "dft", "known_error": "In our r²SCAN tests, work functions were 0.2 eV too low on average and up to 0.7 (37 faces of 16 crystals), and five elements' mean surface energies within 21% of measurement; compounds' are untested."}, "notes": ["The surface stress is rough: in our test on one face of a metal, it went from 0.8 to 1.9 N/m with the mesh and the thickness.", "The cut leaves half of one plane on each side, and a face that ends in a whole plane can have very different values.", "The cut breaks 22.4 Sc–In (3.26 Å), 11.2 Pd–In (2.95 Å) and 11.2 Sc–Pd (2.71 Å) bonds per nm², for the two new faces together.", "The slab is bare and stoichiometric. A learned potential (PET-OMat) chose its cut and starting positions, from which r²SCAN relaxed it. A reconstruction may have been missed, and no other thickness was tried."], "values": {"surface_energy_J_per_m2": 1.48, "work_function_eV": 4.06, "tensile_surface_stress_averaged_over_directions_N_per_m": 1.2, "outer_atoms_move_out_from_slab_middle_A": {"In": -0.12}}, "structure": {"cell": {"a": 7.518, "c": 3.359}, "sites": [["Sc", "4g", 0.17, 0.67, 0], ["Pd", "4h", 0.3704, 0.8704, 0.5], ["In", "2b", 0, 0, 0.5]], "relaxed_in": "r²SCAN", "starting_structure": "a calculated one from the Alexandria database", "slab": {"atoms": 30, "thickness_A": 15.9, "surface_cell": {"a": 3.36, "b": 10.63, "gamma": 90.0}}}, "ground_state": {"method": "r²SCAN", "program": "dft", "energy_above_hull_meV_per_atom": 0, "magnetic_order": "none"}, "notes_on_the_results": {"notes": ["Another cut of this face gives 1.49 J/m², as the mean of its two sides."]}, "run_times": {"this_property": ["The learned potential PET-OMat, first guess at the structure, which DFT may not use (10 atoms): 8 s on 4 vCPUs (AMD EPYC).", "The learned potential PET-OMat, screening and relaxations of candidate slabs, 3 runs (at most 112 atoms): from 50 s (1 face) to 3.8 min (9 faces) on 16 vCPUs (AMD EPYC), summing to 5.7 min.", "r²SCAN relaxation in a fixed cell, 5 runs (cell with vacuum): from 32 s (40 atoms, 33 k-points, 4 steps) to 2.2 min (50 atoms, 20 k-points, 6 steps) on 16 vCPUs, summing to 4.7 min.", "r²SCAN single point, 9 runs: from 11 s (10 atoms, 1,224 k-points) to 82 s (20 atoms, 612 k-points) on 16 vCPUs, summing to 5.4 min.", "Together these used 4.2 vCPU-hours.", "These runs were for 5 cuts of its faces together."]}}